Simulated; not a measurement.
{"property": "binding energies and charge levels of a defect pair", "host": "β-Ga₂O₃", "formula": "Ga2O3", "space_group": "C2/m", "defect": "N on a site of O next to Sn on a site of Ga", "symbol": "N_O–Sn_Ga", "method": "The defects' values and the gaps are calculated by DFT, and not measured. The main ones are the hybrid HSE06's, with PBE0's and r²SCAN's beside them where those were obtained. The program is the DFT code, a plane-wave PAW code, at 420 eV, with one mean-value k-point in each supercell. In every functional the cell is held at r²SCAN's lattice, and the host's sites and the distances between them are r²SCAN's. At each charge r²SCAN relaxed many starts in the small cell (sites, bonds made or broken, spins and random moves), and the best of those in the main cell. HSE06 then relaxed the best few at the charges that might be stable, with further starts where a carrier might settle on one atom. PBE0, whose gap is wider, relaxed HSE06's lowest states again. Charged cells have Kumagai and Oba's correction (Phys. Rev. B 89, 195205), by our own code, with the static permittivity. Band edges are the perfect crystal's in the same functional, a hybrid's from a coarse mesh plus r²SCAN's change to a fine one, and they aren't shifted to the measured gap. As a check of the size, r²SCAN's lowest structures were relaxed again in the large cell. There is no spin–orbit coupling, dispersion term or vibrational energy. Each run's spin is collinear and fixed. Open shells with no net spin were tried only on dangling bonds in a covalent crystal, or where some moments had turned over by themselves. Holes on separate anions were mostly tried only with parallel spins, so their net spin is undecided.", "known_error": "Against 60 measured levels of pairs, most of them in Si and none a deep one in an oxide, this method's HSE06 missed by 0.09 eV on average and by at most 0.42, so close levels or spins may be in the wrong order, and 14 of the 60 came out metastable or at or beyond a band's edge. Against 18 measured binding energies HSE06 missed by 0.21 eV on average and by at most 0.74, nearly always binding too strongly. Other functionals' values weren't checked against measurements. Levels in wide-gap oxides and nitrides are probably less sure, since they move with the share of exact exchange. The large cell moved about 95% of r²SCAN's levels and bindings by 0.09 eV or less, though it tends to move a layered host's further. Searching 61 defects again, with three times the random moves, found a lower state in HSE06 for 5 of them, by 0.2 to 0.5 eV, and at 7 of 183 stable charges.", "definitions": "The two parts are nearest neighbours of their kinds of site, and an interstitial lies beside its partner or on an atom beside it. A binding energy is the separate parts' energy less the pair's, so it's positive where they attract. At a fixed charge the parts share it in the cheapest way that their counted states allow, which may leave a hole (h⁺) or an electron (e⁻) to the crystal. At a given Fermi level each has its own stable charge, and electrons come and go at that level. A neutral defect is the lowest of its neutral state and its charged ones with their carriers given to the crystal, at the band's edge or self-trapped. Each charge has the lowest sites, shape and spin that were found for it, so a level may join states on unlike sites. Levels are thermodynamic. Stable charges, structures and unlabelled values are HSE06's. A level at or just beyond an edge is of a localised state, and may lie inside the real gap, above all where HSE06's is too narrow. Another functional's values are for the same charges, from its own valence band, and may lie outside its own gap. They're left out where no such state was obtained in it, or its lowest isn't counted. A state isn't counted if a carrier has over 30% of its weight spread on the far half of the atoms, so shallow, hydrogen-like levels are missing, and such a donor or acceptor shows as charged across the gap. Nor is one in which the host breaks down at an extreme charge, by joining its anions with more holes than the parts bring or by further atoms leaving their sites, though most that have a milder charge's shape do count, as do most pairs with v_O at +2. Such states weren't searched in full. A state's energy is its cell's less the perfect cell's, with its electrons exchanged at the valence band's top and no reservoir for its atoms. Its nearest atoms are in Å from its middle. An atom's moment is the spin in its share of the cell, which can be a neighbour's dangling bond's. A small v is a vacancy.", "notes_with_values_in_HSE06_unless_they_name_another_method": ["Some of these results are doubtful; see the notes after them."], "band_gap_eV": {"HSE06": 4.18, "PBE0": 4.9, "r2SCAN": 3.03}, "binding_energies": {"at_fixed_charge": [{"reaction": "N_O(+1) + Sn_Ga(+1) → N_O–Sn_Ga(+2)", "binding_eV": {"HSE06": -0.48, "PBE0": -0.48, "r2SCAN": -0.48, "r2SCAN_in_the_large_cell": -0.49}}, {"reaction": "N_O(0) + Sn_Ga(+1) → N_O–Sn_Ga(+1)", "binding_eV": {"HSE06": -0.02, "PBE0": -0.02, "r2SCAN": -0.02, "r2SCAN_in_the_large_cell": -0.02}}, {"reaction": "N_O(-1) + Sn_Ga(+1) → N_O–Sn_Ga(0)", "binding_eV": {"HSE06": 0.75, "PBE0": 0.74, "r2SCAN": 0.73, "r2SCAN_in_the_large_cell": 0.73}}], "by_fermi_level_in_HSE06": [{"fermi_level": "the host's own trapped hole's", "reaction": "N_O(+4) + Sn_Ga(+1) + 3 e⁻ → N_O–Sn_Ga(+2)", "doubt": "Undecided, since in HSE06 it would move by +0.8 eV with the rearranged states that aren't counted.", "binding_eV": {"HSE06": -2.92}}, {"fermi_level": "mid-gap", "reaction": "N_O(0) + Sn_Ga(+1) + e⁻ → N_O–Sn_Ga(0)", "binding_eV": {"HSE06": 0.36}}, {"fermi_level": "the conduction band's bottom", "reaction": "N_O(-1) + Sn_Ga(+1) → N_O–Sn_Ga(0)", "binding_eV": {"HSE06": 0.75}}], "between_neutral_defects_in_HSE06": {"binding_eV": {"HSE06": 2.45}, "with_their_carriers_in_the_crystal": ["Sn_Ga(+1)"]}, "further_apart_in_r2SCAN": {"charge": 0, "about": "Some pairings beyond nearest neighbours, on the nearest pair's kinds of site, each relaxed once at its spin, with no search. A negative energy means that it's bound more strongly.", "pairings": [{"sites_apart_Å": 3.64, "energy_above_the_nearest_pair_eV": {"r2SCAN": 0.34}}]}}, "stable_charges_in_HSE06": [2, 1, 0], "charge_transition_levels": [{"transition": "(+2/+1)", "above_valence_band_eV": {"HSE06": 1.15, "PBE0": 1.53, "r2SCAN": 0.08, "r2SCAN_in_the_large_cell": 0.09}, "below_conduction_band_in_HSE06_eV": 3.04}, {"transition": "(+1/0)", "above_valence_band_eV": {"HSE06": 1.71, "PBE0": 2.11, "r2SCAN": 0.97, "r2SCAN_in_the_large_cell": 0.98}, "below_conduction_band_in_HSE06_eV": 2.47}], "parts_alone": {"N_O": {"stable_charges_in_HSE06": [4, 2, 1, 0, -1], "charge_transition_levels": [{"transition": "(+4/+2)", "above_valence_band_eV": {"HSE06": 0.97, "PBE0": 1.35, "r2SCAN": 0.0, "r2SCAN_in_the_large_cell": 0.0}, "below_conduction_band_in_HSE06_eV": 3.21}, {"transition": "(+2/+1)", "above_valence_band_eV": {"HSE06": 1.22, "PBE0": 1.61, "r2SCAN": 0.31, "r2SCAN_in_the_large_cell": 0.31}, "below_conduction_band_in_HSE06_eV": 2.96}, {"transition": "(+1/0)", "above_valence_band_eV": {"HSE06": 1.61, "PBE0": 1.99, "r2SCAN": 0.55, "r2SCAN_in_the_large_cell": 0.57}, "below_conduction_band_in_HSE06_eV": 2.58}, {"transition": "(0/-1)", "above_valence_band_eV": {"HSE06": 2.48, "PBE0": 2.87, "r2SCAN": 1.72, "r2SCAN_in_the_large_cell": 1.73}, "below_conduction_band_in_HSE06_eV": 1.71}], "levels_of_metastable_charges_between": [{"transition": "(+4/+3)", "above_valence_band_eV": {"HSE06": 1.07, "PBE0": 1.46, "r2SCAN": 0.09, "r2SCAN_in_the_large_cell": 0.08}, "below_conduction_band_in_HSE06_eV": 3.11}, {"transition": "(+3/+2)", "above_valence_band_eV": {"HSE06": 0.87, "PBE0": 1.25, "r2SCAN": -0.08, "r2SCAN_in_the_large_cell": -0.08}, "below_conduction_band_in_HSE06_eV": 3.31}]}, "Sn_Ga": {"stable_charges_in_HSE06": [1], "charge_transition_levels": []}}, "states": [{"method": "HSE06", "charge": 2, "stable_for_fermi_levels_eV": [0.0, 1.15], "net_spin_μB": 0, "structure": "One N lies 0.62 Å from a 3-fold site of O, with 1 O at 1.50 Å, 2 Ga at 1.98 Å and 1 Sn at 2.12 Å. One Sn lies on a 6-fold site of Ga, with 5 O at 2.01 to 2.12 Å and 1 N at 2.12 Å. Those two atoms are 2.12 Å apart.", "energy_eV": {"HSE06": -2062.596}, "of_which_Kumagai_Oba_correction_eV": 0.765, "nearest_atoms": ["N -1.06 0.00 0.12", "Sn 1.06 0.00 -0.12", "O -1.31 0.00 1.60", "Ga -1.96 1.56 -0.69", "Ga -1.95 -1.56 -0.69", "O 1.31 1.58 -1.33", "O 1.31 -1.58 -1.33", "O 2.98 -0.01 0.53", "O 0.92 -1.57 1.29", "O 0.91 1.57 1.30"], "next_state_found": {"method": "HSE06", "higher_by_eV": {"HSE06": 1.23}, "net_spin_μB": 2, "structure": "One N lies on a 3-fold site of O, with 2 Ga at 1.89 Å and 1 Sn at 2.06 Å. One Sn lies on a 6-fold site of Ga, with 5 O at 2.03 to 2.11 Å and 1 N at 2.06 Å. Those two atoms are 2.06 Å apart. Its largest moments, in μB, are 0.87 on N and 0.87 on O."}}, {"method": "HSE06", "charge": 1, "stable_for_fermi_levels_eV": [1.15, 1.71], "net_spin_μB": 1, "structure": "One N lies on a 3-fold site of O, with 2 Ga at 1.89 Å and 1 Sn at 2.05 Å. One Sn lies on a 6-fold site of Ga, with 5 O at 2.03 to 2.11 Å and 1 N at 2.05 Å. Those two atoms are 2.05 Å apart. Its largest moments, in μB, are 0.87 on N.", "energy_eV": {"HSE06": -2061.448}, "of_which_Kumagai_Oba_correction_eV": 0.235, "nearest_atoms": ["N -1.01 0.00 -0.17", "Sn 1.01 0.00 0.17", "Ga -1.99 1.59 -0.47", "Ga -1.99 -1.59 -0.47", "O 1.36 1.60 -1.03", "O 1.36 -1.60 -1.03", "O 2.94 0.00 0.84", "O 0.85 -1.55 1.60", "O 0.84 1.55 1.60", "O -1.47 0.00 2.45"], "next_state_found": {"method": "HSE06", "higher_by_eV": {"HSE06": 0.23}, "net_spin_μB": 1, "structure": "One N lies on a 3-fold site of O, with 2 Ga at 1.90 to 1.98 Å and 1 Sn at 2.07 Å. One Sn lies on a 6-fold site of Ga, with 5 O at 2.02 to 2.11 Å and 1 N at 2.07 Å. Those two atoms are 2.07 Å apart. Its largest moments, in μB, are 0.90 on N."}}, {"method": "HSE06", "charge": 0, "stable_for_fermi_levels_eV": [1.71, 4.18], "net_spin_μB": 0, "structure": "One N lies on a 4-fold site of O, with 3 Ga at 1.87 to 2.00 Å and 1 Sn at 2.05 Å. One Sn lies on a 6-fold site of Ga, with 5 O at 2.04 to 2.14 Å and 1 N at 2.05 Å. Those two atoms are 2.05 Å apart.", "energy_eV": {"HSE06": -2059.735}, "of_which_Kumagai_Oba_correction_eV": 0, "nearest_atoms": ["N 0.06 0.77 -0.68", "Sn -0.06 -0.77 0.68", "Ga 1.42 0.73 -1.96", "Ga -1.75 0.76 -1.43", "Ga -0.06 2.25 0.65", "O -0.46 0.76 1.97", "O -0.38 -2.37 1.90", "O 1.94 -0.82 1.11", "O -2.04 -0.90 0.06", "O 0.11 -2.38 -0.71", "O -2.00 2.31 0.03"], "next_state_found": {"method": "HSE06", "higher_by_eV": {"HSE06": 0.05}, "net_spin_μB": 0, "structure": "One N lies on a 4-fold site of O, with 3 Ga at 1.87 to 2.00 Å and 1 Sn at 2.03 Å. One Sn lies on a 6-fold site of Ga, with 1 N at 2.03 Å and 5 O at 2.04 to 2.13 Å. Those two atoms are 2.03 Å apart."}}], "search": {"charges_tried": [-2, -1, 0, 1, 2, 3, 4, 5, 6], "r2SCAN_relaxations_in_the_small_cell": 495, "r2SCAN_relaxations_in_the_main_cell": 53, "HSE06_relaxations": 23}, "host_crystal": {"lattice": "relaxed in r²SCAN", "primitive_cell_Å": ["0.0000 3.0389 0.0000", "-1.3883 0.0000 5.6397", "6.1273 -1.5195 0.0024"], "atoms_Å": ["Ga 0.7000 0.0000 1.6630", "Ga 4.0390 1.5195 3.9792", "Ga 3.9246 0.0000 1.0480", "Ga 0.8144 1.5195 4.5941", "O 1.1667 0.0000 3.4363", "O 3.5723 1.5195 2.2059", "O 2.0360 0.0000 0.3591", "O 2.7030 1.5195 5.2830", "O 5.0319 0.0000 4.2674", "O -0.2929 1.5195 1.3748"], "static_permittivity_in_r2SCAN_xx_yy_zz": [10.2, 10.4, 12.2], "supercells": {"small": {"atoms": 80, "nearest_image_Å": 9.5}, "main": {"atoms": 170, "nearest_image_Å": 12.6, "matrix": [[-2, -2, -1], [-4, 1, 0], [1, -1, -2]], "k_point": [0.23, -0.188, -0.083]}, "large": {"atoms": 340, "nearest_image_Å": 16.3}}}, "notes_on_the_results": {"notes_with_values_in_HSE06_unless_they_name_another_method": ["N_O–Sn_Ga(+5) has a state in which atoms of the host have joined or left their sites, which isn't counted, whether the host or a guest holds the further holes. It would lie under the less positive charges for a Fermi level below 0.63 eV.", "N_O–Sn_Ga(+6) has a state in which atoms of the host have joined or left their sites, which isn't counted, whether the host or a guest holds the further holes. It would lie under the less positive charges for a Fermi level below 0.68 eV.", "N_O(+5) has a state in which atoms of the host have joined or left their sites, which isn't counted, whether the host or a guest holds the further holes. It would lie under the less positive charges for a Fermi level below 1.03 eV.", "In HSE06 the host traps a hole by itself, 0.24 eV from the band's edge, so a further one that a defect holds no more than 0.05 eV deeper isn't counted."]}, "run_times": ["search of many r²SCAN relaxations, four at a time, in the small cell, 12 runs (80 atoms): 802 to 1,734 s each on 16 vCPUs (AMD EPYC).", "r²SCAN relaxation, in the main cell, 55 runs: 52 to 631 s each on 8 vCPUs (AMD EPYC, Intel Xeon).", "HSE06 band edges, in the primitive cell (10 atoms): 16 s on 32 vCPUs (AMD EPYC).", "r²SCAN band edges, in the primitive cell, 2 runs (10 atoms): 4 to 44 s each on 32 vCPUs (AMD EPYC).", "HSE06 relaxation, in the main cell, 24 runs: 7 to 32 s each on one H100.", "r²SCAN relaxation, in the large cell: 58 s on 32 vCPUs (AMD EPYC).", "r²SCAN relaxation, in the large cell, 4 runs: 6 to 14 s each on one H100.", "PBE0 relaxation, in the main cell, 5 runs: 6 to 10 s each on one H100.", "PBE0 band edges, in the primitive cell (10 atoms): 13 s on 32 vCPUs (AMD EPYC)."]}